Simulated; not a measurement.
{"formula": "TlP5", "space_group": "Pmc2_1", "property": "band gap", "method": {"name": "HSE06, without phonons or spin–orbit coupling, but for the values that name the coupling", "program": "dft", "known_error": "In our tests on 150 semiconductors to which it gave 1 to 4 eV, HSE06 missed the measured gap by 0.3 eV on average, and was up to about 1 eV too narrow in ionic ones."}, "notes": ["HSE06's band edges were sought on its k-mesh, at points where the ground state's bands lie at or near their edges, and where its own levels pointed to a narrower gap. So a place that symmetry doesn't fix is usually taken from those bands, and is only rough.", "The change that spin–orbit coupling makes to the gap is from HSE06 made self-consistent with it.", "In our tests on 16 gaps under 4 eV, HSE06 with the coupling was 0.2 eV narrower than measured on average, and it can be 1 eV narrower in an ionic crystal.", "Coordinates of k are in the reciprocal axes of the conventional cell."], "caution": "The crystal's structure or ground state is in some doubt; see the notes after the results.", "values": {"band_gap_eV": 1.73, "gap_type": "indirect", "valence_top_at": "zone-boundary point k = (0.5, 0, 0)", "conduction_bottom_at": "zone-boundary point k = (0, 0.5, 0)", "least_direct_gap_eV": 1.89, "least_direct_gap_at": "near k = (0.5, 0.3, 0)", "band_gap_with_spin_orbit_eV": 1.68, "least_direct_gap_with_spin_orbit_eV": 1.84}, "structure": {"cell": {"a": 6.507, "b": 7.106, "c": 12.334}, "sites": [["Tl", "2a", 0, 0.0247, 0], ["Tl", "2b", 0.5, 0.2223, 0.3412], ["P", "2a", 0, 0.3483, 0.8313], ["P", "2a", 0, 0.3521, 0.2992], ["P", "2a", 0, 0.3877, 0.1266], ["P", "2b", 0.5, 0.1805, 0.9817], ["P", "2b", 0.5, 0.352, 0.834], ["P", "2b", 0.5, 0.3851, 0.1125], ["P", "4c", 0.2499, 0.2248, 0.7329], ["P", "4c", 0.2466, 0.4107, 0.5833]], "relaxed_in": "r²SCAN", "starting_structure": "a measured one from the Crystallography Open Database"}, "ground_state": {"method": "r²SCAN", "program": "dft", "energy_above_hull_meV_per_atom": 0, "band_gap_eV": 1.4, "band_gap_with_spin_orbit_eV": 1.35, "magnetic_order": "none"}, "notes_on_the_results": {"notes": ["The remaining notes are on the crystal's structure and ground state.", "Its volume ends 5% larger than in the measured structure from which it began, which is beyond the usual error."]}, "run_times": {"this_property": ["HSE06 single point with band energies (24 atoms, 32 k-points, bands at 4 k-points): 35 s on 32 vCPUs (AMD EPYC).", "HSE06 single point with band energies (24 atoms, 8 k-points, bands at 2 k-points): 33 s on 16 vCPUs (AMD EPYC).", "HSE06+SOC single point with band energies (24 atoms, 8 k-points, bands at 2 k-points): 1.8 min on 32 vCPUs (AMD EPYC).", "Together these used 83 vCPU-minutes."]}}